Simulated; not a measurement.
{"formula": "Sc2Cu2Ge3", "space_group": "Cmcm", "property": "plasma frequency and Fermi velocity", "method": {"name": "r²SCAN", "program": "The DFT code and BoltzTraP2 26.3.1", "known_error": "In our tests on 28 metals, its plasma frequencies missed the measured ones by 13% in the median and were mostly too high, most of all in the magnets Fe and FeSn, at 1.7 and 2.6 times the measured."}, "notes": ["BoltzTraP2 interpolated the bands from 436 irreducible k-points. The sums over the Fermi surface are at 300 K, without spin–orbit coupling. The plasma frequency is Drude's, unscreened. All electrons are taken to have one mean free path λ, which isn't calculated. Correlations that make electrons heavier are left out."], "structure": {"cell": {"a": 4.035, "b": 17.361, "c": 6.557}, "sites": [["Sc", "4c", 0, 0.0504, 0.25], ["Sc", "4c", 0, 0.8451, 0.25], ["Cu", "8f", 0, 0.304, 0.556], ["Ge", "4c", 0, 0.2216, 0.25], ["Ge", "8f", 0, 0.4337, 0.059]], "relaxed_in": "r²SCAN", "starting_structure": "a calculated one from the Alexandria database"}, "values": {"plasma_frequency_eV": 2.7, "rms_fermi_velocity_1e5_m_per_s": 4.2, "resistivity_times_mean_free_path_1e-16_ohm_m2": 30.6, "lowest_plasma_frequency_eV": 1.61, "highest_plasma_frequency_eV": 3.25, "resistivity_times_mean_free_path_along_best_axis_1e-16_ohm_m2": 21.6, "resistivity_times_mean_free_path_along_worst_axis_1e-16_ohm_m2": 73.3}, "ground_state": {"method": "r²SCAN", "program": "dft", "energy_above_hull_meV_per_atom": 44, "magnetic_order": "none"}, "notes_on_the_results": {"notes": ["The plasma frequency is 3.25 eV along c, 2.97 along a and 1.61 along b, with a root mean square of 2.70. On their own k-mesh, these sums have 0.26 states per eV and atom at the Fermi level.", "The resistivity times λ is 21.6 × 10⁻¹⁶ Ω m² along c, 26.3 along a and 73.3 along b, with a harmonic mean of 30.6."]}, "run_times": {"this_property": ["r²SCAN single point with band energies, 5 runs (14 atoms, 200 k-points): from 15 s (bands at 186 k-points) to 27 s (bands at 320 k-points) on 16 vCPUs, summing to 99 s.", "BoltzTraP2, band interpolation and Boltzmann transport, 3 runs (14 atoms, 5 bands): from 4 s (80 irreducible k-points) to 5 s (436 irreducible k-points) on 4 vCPUs (AMD EPYC), summing to 13 s.", "Together these used 27 vCPU-minutes."]}}